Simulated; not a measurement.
{"formula": "Cs2GeTe3", "space_group": "C2/m", "property": "orbital make-up of the electronic states", "method": {"name": "r²SCAN+rVV10, with Löwdin's projections of the states", "program": "our DFT code", "known_error": "In our tests on 61 crystals, our DFT code and VASP agreed within 0.05 eV on a centre and 1 point on a share nine times in ten, but another choice of orbitals often changes a share by 10 to 60% of itself, and typically moves a centre by 0.1 eV, or by 0.3 for an early metal's d and 0.7 for a metal's p."}, "notes": ["Our DFT code projects the states on free atoms' orbitals, made orthogonal by Löwdin's method, and our own script averages over energy, so counts and shares are approximate.", "A shell's centre is the mean energy of the middle 80% of its filled states, over all its element's atoms, and its marks are the means around their 10% and 90% points. Its count includes its share of the bonds, so a formally empty shell has one too.", "Energies are from the valence-band top, and states are counted down to −17 eV. A shell may have gaps between its marks, so its centre is a mean and needn't be a level. Weight in a distant band can pull a mark far out, and the centre too.", "The shares of the highest filled and the lowest empty state are means over any states that are degenerate with them. Those within 0.3 eV can differ, since a flatter band nearby can outweigh that state.", "The rest of the states lies in shells that aren't named, such as most elements' outer s, or in no orbital, as between the atoms. Most metals' empty p shells aren't projected on, so their neighbours' counts and shares take in part of that weight.", "The empty d shell of Cs isn't projected on, so the other atoms' shares take in part of that weight.", "These states are calculated without spin–orbit coupling, which would split Cs 5p and Te 5p.", "The remaining notes are on the crystal's structure and ground state.", "Without spin–orbit coupling, a narrow gap in r²SCAN+rVV10 of a compound of Sb, Te, Hg or Tl can be too wide as well as too narrow."], "values": {"filled_shells": {"Cs 5p": {"electrons_per_atom": 6.0, "centre_eV": -8.23, "lower_mark_eV": -8.4, "upper_mark_eV": -8.1}, "Ge 4s": {"electrons_per_atom": 1.4, "centre_eV": -9.01, "lower_mark_eV": -12.3, "upper_mark_eV": -6.4}, "Ge 4p": {"electrons_per_atom": 2.5, "centre_eV": null, "lower_mark_eV": null, "upper_mark_eV": -2.1}, "Te 5s": {"electrons_per_atom": 1.8, "centre_eV": -9.98, "lower_mark_eV": -11.7, "upper_mark_eV": -6.1}, "Te 5p": {"electrons_per_atom": 4.6, "centre_eV": -1.28, "lower_mark_eV": -4.2, "upper_mark_eV": -0.3}}, "shares_within_0.3_eV_of_the_valence_band_top_percent": {"Te 5p": 97, "the rest": 3}, "shares_within_0.3_eV_of_the_conduction_band_bottom_percent": {"Te 5p": 56, "Ge 4s": 23, "Ge 4p": 9, "the rest": 12}, "shares_of_the_highest_filled_state_percent": {"Te 5p": 98, "the rest": 2}, "shares_of_the_lowest_empty_state_percent": {"Te 5p": 50, "Ge 4s": 23, "Ge 4p": 9, "the rest": 18}}, "structure": {"cell": {"a": 14.69, "b": 7.799, "c": 10.816, "beta": 121.53}, "sites": [["Cs", "4i", 0.0936, 0, 0.367], ["Cs", "4i", 0.2975, 0, 0.1671], ["Ge", "4i", 0.3848, 0, 0.8127], ["Te", "4g", 0, 0.2516, 0], ["Te", "4i", 0.1974, 0, 0.7666], ["Te", "4i", 0.4017, 0, 0.5915]], "relaxed_in": "r²SCAN+rVV10", "starting_structure": "a calculated one, made by putting other elements into a structure from the Materials Project or the Crystallography Open Database and relaxing it with the learned potential PET-OMat"}, "ground_state": {"method": "r²SCAN+rVV10", "program": "our DFT code", "energy_above_hull_meV_per_atom": 14, "magnetic_order": "none"}, "notes_on_the_results": {"notes": ["Part of Ge 4p lies far down, among the s bands, which pull its lower mark down to −10.4 eV, and can pull its centre too, which comes out at −4.28 eV, so neither is given as a value.", "The highest energy at which Cs 5p holds most of the states is −8.05 eV, and the next band begins 0.75 eV above that."]}, "run_times": {"this_property": ["Our DFT code, r²SCAN+rVV10 single point with density of states (12 atoms, 5×5×5 k-mesh, 9×9×9 k-mesh for the density of states): 2.6 min on 16 vCPUs (Intel Xeon)."]}}